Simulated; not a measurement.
{"formula": "Cu2Ag3Au3", "space_group": "Immm", "property": "electric field gradients and quadrupole couplings", "method": {"name": "r²SCAN", "program": "dft", "known_error": "These runs use's own PAW data, which differ from the ground state's."}, "notes": ["The gradients are for atoms at rest. Vzz is the tensor's principal value of largest size. A coupling is the size of eQVzz/h, for the isotope's tabulated quadrupole moment Q (Stone, IAEA, INDC(NDS)-0833, 2021). A site's number counts its element's sites in the structure's order.", "Spin–orbit coupling is left out, which can move the gradients at and beside Au. In our tests it moved some heavy elements' by next to nothing, and Bi's in Bi₂Se₃ by over half."], "caution": "Some of these results are doubtful; see the notes after them.", "structure": {"cell": {"a": 4.112, "b": 4.081, "c": 15.181}, "sites": [["Cu", "4i", 0, 0, 0.2502], ["Ag", "2a", 0, 0, 0], ["Ag", "4j", 0.5, 0, 0.3648], ["Au", "2c", 0.5, 0.5, 0], ["Au", "4j", 0.5, 0, 0.1385]], "relaxed_in": "r²SCAN", "starting_structure": "a calculated one from the Alexandria database"}, "values": {"sites": {"Cu": {"Vzz_1e21_V_per_m2": null}, "Ag1": {"Vzz_1e21_V_per_m2": -1.58, "asymmetry": 0.05}, "Ag2": {"Vzz_1e21_V_per_m2": 1.68, "asymmetry": 0.87}, "Au1": {"Vzz_1e21_V_per_m2": 3.92, "asymmetry": 0.55, "Vzz_axis": "along a", "isotope": "197Au", "quadrupole_coupling_size_MHz": 51.9, "highest_NQR_line_MHz": 27.2}, "Au2": {"Vzz_1e21_V_per_m2": 1.72, "asymmetry": 0.52, "Vzz_axis": "along a", "isotope": "197Au", "quadrupole_coupling_size_MHz": 22.8, "highest_NQR_line_MHz": 11.9}}}, "ground_state": {"method": "r²SCAN", "program": "dft", "energy_above_hull_meV_per_atom": 27, "magnetic_order": "none"}, "notes_on_the_results": {"notes": ["In 10²¹ V/m², Vzz comes out as +0.21 (asymmetry 0.50) at Cu. That isn't given as a value, since it changes much with the k-points.", "At Au1, a coarser mesh of k-points changes the gradient by 8%.", "At Au2, a coarser mesh of k-points changes the gradient by 21%.", "By Löwdin's projections in the DFT code, Au1's d orbitals hold 9.80 electrons, and dxy + dx²−y² − (dxz + dyz)/2 − dz² is −0.01, with z along the axis of Vzz; Au2's d orbitals hold 9.78 electrons, and dxy + dx²−y² − (dxz + dyz)/2 − dz² is 0.00, with z along the axis of Vzz. These counts move charge from anions to cations, so they compare only between sites with like neighbours, and to about 0.03 electron. A positive imbalance makes Vzz more positive, but uneven p orbitals, which aren't counted, often outweigh it.", "The gradient at Au1 and Au2 is less sure than the known error says. Those of linear gold(I) were 11 to 38% too small, and those of square-planar gold(III) up to 1.9 mm/s off, most of all where the measured one is near zero.", "At Ag1 and Ag2, a coarser mesh of k-points may change the gradient by up to a quarter, or by 0.04 × 10²¹ V/m² where it is small.", "Where the asymmetry is near 1, Vzz's sign and axis say little."]}, "run_times": {"this_property": ["r²SCAN single point with electric field gradients (8 atoms, 3,087 k-points): 90 s on 4 vCPUs (Intel Xeon).", "r²SCAN single point with electric field gradients on a coarser k-mesh as a check (8 atoms, 1,728 k-points): 2.0 min on 4 vCPUs (Intel Xeon).", "r²SCAN single point (8 atoms, 768 k-points): 59 s on 16 vCPUs (AMD EPYC).", "Together these used 30 vCPU-minutes."]}}